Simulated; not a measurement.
{"formula": "CaPt3Ga2", "space_group": "P6/mmm", "property": "relaxed structure and formation energy", "method": {"name": "r²SCAN", "program": "our DFT code", "known_error": "On alloys and other crystals with few anions or none in our tests, it missed measured formation enthalpies by 0.05 eV per atom and volumes by 1.5% on average. Its competing phases and elements may have used any of our builds. Put on one zero, their energies agreed within 0.13 meV per atom in nine of ten, but about one magnetic run in fifty ended in another state."}, "notes": ["A learned potential took the relaxation's first steps, and DFT finished it. No distortion of lower symmetry was looked for, except any that an order of spins or orbitals brings, so the crystal may be unstable against one.", "The values with spin–orbit coupling rest on a further run, with no atom moved. All the others leave it out. In our tests on six compounds, our DFT code and VASP differed by 0.01 eV per atom on average in the coupling's effect on the formation energy.", "The hull is built from a list of measured and predicted phases of these elements, in the same method. Most of those were relaxed by a learned potential and then loosely by DFT, which in a few left the potential's cell as it was.", "In our tests the cohesive energies of 22 transition metals missed by 0.4 eV per atom on average, and a compound carries its elements' errors in proportion.", "The states at the Fermi level are averaged over about 0.1 eV.", "The formation energy is relative to fcc Ca, fcc Pt and α-Ga.", "Our list of phases has no other structure of this formula, so none was compared."], "values": {"formation_energy_eV_per_atom": -0.939, "energy_above_hull_meV_per_atom": 0, "cohesive_energy_eV_per_atom": 5.07, "band_gap_eV": 0.0, "states_at_fermi_level_per_eV_per_atom": 0.2, "unenhanced_sommerfeld_coefficient_mJ_per_K2_per_mol_of_atoms": 0.46, "density_g_per_cm3": 11.89, "volume_Å3_per_atom": 17.8, "magnetic_order": "none", "formation_energy_with_spin_orbit_eV_per_atom": -0.908, "band_gap_with_spin_orbit_eV": 0.0, "states_at_fermi_level_with_spin_orbit_per_eV_per_atom": 0.19, "dimensions_of_bonding": 3, "is_polar": false, "nearest_neighbours_Å": {"Pt–Ga": 2.55, "Ca–Ga": 3.23}, "neighbours": {"Ca": "6 Ga at 3.23 Å, 12 Pt at 3.42 Å and 2 Ca at 3.94 Å", "Pt": "4 Ga at 2.55 Å, 4 Pt at 2.80 Å and 4 Ca at 3.42 Å [icosahedron]", "Ga": "6 Pt at 2.55 Å, 3 Ga at 3.23 Å and 3 Ca at 3.23 Å"}, "lowest_mixture_of_other_formulas": [{"formula": "CaPt2Ga", "space_group": "R-3m", "share_of_atoms": 0.667, "formation_energy_eV_per_atom": -1.009, "structure_is_by_analogy": true}, {"formula": "PtGa", "space_group": "P6_3/mmc", "share_of_atoms": 0.333, "formation_energy_eV_per_atom": -0.708, "structure_is_from": "Alexandria"}], "energy_above_that_mixture_meV_per_atom": -30}, "structure": {"cell": {"a": 5.597, "c": 3.936}, "sites": [["Ca", "1a", 0, 0, 0], ["Pt", "3g", 0.5, 0, 0.5], ["Ga", "2c", "1/3", "2/3", 0]], "relaxed_in": "r²SCAN", "before_relaxation": {"source": "a calculated one from the Open Quantum Materials Database", "space_group": "P6/mmm", "cell": {"a": 5.632, "c": 3.986}, "sites": [["Ca", "1a", 0, 0, 0], ["Pt", "3g", 0.5, 0, 0.5], ["Ga", "2c", "1/3", "2/3", 0]]}}, "notes_on_the_results": {"notes": ["The relaxed crystal is itself among the listed phases, one from OQMD.", "No lower state came from starting with parallel spins."]}, "run_times": {"relaxation_and_ground_state": ["The learned potential PET-MAD, first guess at the structure, which DFT may not use (6 atoms): 13 s on 4 vCPUs (AMD EPYC).", "Our DFT code, r²SCAN single point, 5 runs (6 atoms): from 4 s (96 k-points, spin-polarised) to 7 s (441 k-points, spin-polarised, light settings) on 4 vCPUs, summing to 29 s.", "Our DFT code, r²SCAN relaxation (6 atoms, 490 k-points, 5 steps): 7 s on 4 vCPUs (AMD EPYC 9R45).", "Our DFT code, r²SCAN relaxation (6 atoms, 1,053 k-points, 4 steps): 8 s on 16 vCPUs (AMD EPYC).", "Our DFT code, r²SCAN single point with band energies (6 atoms, 490 k-points, bands at 185 k-points): 8 s on 4 vCPUs (Intel Xeon 6975P-C).", "Our DFT code, r²SCAN single point with density of states (6 atoms, 216 k-points, 1,728-point k-mesh for the density of states): 8 s on 4 vCPUs (Intel Xeon 6975P-C).", "Our DFT code, r²SCAN+SOC single point with density of states (6 atoms, 216 k-points, 1,728-point k-mesh for the density of states): 18 s on 4 vCPUs (AMD EPYC 9R45).", "Together these used 7.7 vCPU-minutes."]}}